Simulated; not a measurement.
{"material": "amorphous As₂₇Si₆Te₄₉S₁₈", "nominal_atomic_percent": {"As": 27.0, "S": 18.0, "Si": 6.0, "Te": 49.0}, "how_its_cells_were_made": "A learned potential (a NEP) cooled 6 melts of about 100 atoms (starting temperature 1200 K) at 0.7 K/ps, under 0.3 GPa, and another, PET-MAD, annealed them. VASP, in r²SCAN+rVV10 without spin, then relaxed each glass's atoms and volume at 0 K. The melts were cooled under a load, which was chosen to bring six trial glasses near their measured densities. So fast a quench leaves more disorder than a real glass has, and the composition may really crystallise or unmix.", "cells": 6, "density": {"method": "The volume that VASP's r²SCAN+rVV10 gave after the learned potential's quench.", "known_error": "It was about 4% under the measured density in 32 chalcogenide glasses and films.", "g_per_cm3": 4.76}, "thermal_conductivity": {"method": "Calculated by the harmonic theory of Allen and Feldman, in r²SCAN+rVV10 without spin, by our plane-wave PAW DFT code. That relaxed each cell's atoms again at its volume, to 0.003 eV/Å, and found its force constants by perturbation theory, at 300 eV and Γ. They were interpolated to 4×4×4 wavevectors, with the long-ranged forces of the Born charges. Those forces are left out in cells 2, 3, 4 and 5, where the filled and empty levels at that k-point, which may be a defect's, lie within 0.5 eV, and the levels there are smeared by 0.05 eV. A mode's diffusivity sums its couplings to the others by the heat flux, and we gave that sum's delta function a Gaussian's standard deviation of 0.35 to 0.38 meV, which is four spacings of the lower half of the modes. The modes have Bose–Einstein statistics, and the structure is frozen at every temperature. Anharmonicity, the long free paths of sound waves, any electrons' heat and a film's interfaces are left out.", "known_error": "It usually reads low, and it failed its check on changes. For about 35 chalcogenide glasses and films at room temperature, it gave a median of about 0.75 of the measured value, and 0.6 to 1.15 for eight in ten. Most bulk selenides read about 0.7, as did Ge₂Sb₂Te₅, the best-measured film, while one laboratory's films and two Te-rich glasses mostly read high. It followed the changes among bulk Ge–Ga–Se glasses, but among like tellurides it did worse than assuming none. Other temperatures are unchecked, and many such glasses soften or crystallise below 600 K.", "numerical_tests": "In tests on about ten chalcogenide cells, another k-point moved the value at 300 K by up to 4%, and the recommended 500 eV by about 1% at most. Leaving out the Born charges' forces lowered it by 2 to 6%. VASP's force constants, with our own sum, gave 7% more in one cell. Twice the atoms moved GeSe₂'s by −1 ± 3%.", "at_300_k_w_per_m_k": 0.134, "its_standard_error_over_the_cells": 0.003, "by_cell_at_300_k_w_per_m_k": {"1": 0.13, "2": 0.135, "3": 0.127, "4": 0.128, "5": 0.134, "6": 0.147}, "thermal_diffusivity_at_300_k_mm2_per_s": 0.108, "by_temperature_w_per_m_k": {"100 K": 0.124, "150 K": 0.13, "200 K": 0.132, "250 K": 0.133, "300 K": 0.134, "400 K": 0.134, "500 K": 0.135, "600 K": 0.135}}, "minimum_thermal_conductivity": {"method": "Cahill and Pohl's formula, for comparison, with the speeds of sound from Voigt's averages of VASP's r²SCAN+rVV10 elastic constants. For those a learned potential proposed how the ions follow a strain.", "known_error": "It reads high. For about 35 chalcogenides, the value at 300 K was a median 1.3 times the measured one, and 1.1 to 2.1 for eight in ten. Such cells' Young's moduli average about 14% under the measured ones, so the speeds are probably a little low.", "longitudinal_and_transverse_speeds_km_per_s": [2.3, 1.25], "at_300_k_w_per_m_k": 0.26, "at_high_temperature_w_per_m_k": 0.27}, "thermodynamics": {"method": "Our harmonic sums over the same r²SCAN+rVV10 modes of our DFT code, at constant volume.", "known_error": "They weren't checked against measurements. They leave out anharmonicity, expansion, the glass transition and the configurational entropy.", "heat_capacity_j_per_g_k": {"100 K": 0.196, "150 K": 0.227, "200 K": 0.244, "250 K": 0.253, "300 K": 0.26, "400 K": 0.266, "500 K": 0.27, "600 K": 0.272}, "vibrational_entropy_at_300_k_j_per_k_and_mole_of_atoms": 42.8, "zero_point_energy_mev_per_atom": 27.5}, "vibrations": {"method": "Our sums over the same harmonic r²SCAN+rVV10 modes and Allen–Feldman diffusivities of our DFT code, with the cells pooled. A participation ratio is 1 where all atoms share a mode's energy equally.", "known_error": "They weren't checked against measurements. In four cells of various glasses, VASP's wavenumbers agreed within about 5 cm⁻¹ (root mean square). So small a cell describes the lowest band poorly, and overstates a localised mode's participation ratio.", "columns": ["per cent of the modes", "their mean diffusivity in mm²/s", "per cent of the conductivity at 300 K", "their mean participation ratio at Γ", "per cent of the infrared intensity at Γ, by the Born charges of cells 1 and 6"], "by_wavenumber_per_cm": {"0 to 50": [19.7, 0.27, 52.4, 0.39, 4.9], "50 to 100": [27.2, 0.137, 36.3, 0.38, 12.0], "100 to 150": [12.8, 0.042, 5.1, 0.18, 12.3], "150 to 200": [17.8, 0.028, 4.6, 0.14, 13.1], "200 to 250": [9.4, 0.012, 1.0, 0.08, 4.0], "250 to 300": [1.5, 0.007, 0.1, 0.06, 5.4], "300 to 350": [3.4, 0.004, 0.1, 0.04, 8.6], "350 to 400": [1.8, 0.002, 0.0, 0.05, 2.3], "400 to 450": [2.2, 0.006, 0.1, 0.06, 11.8], "450 to 500": [0.6, 0.016, 0.1, 0.04, 8.9], "500 to 550": [1.7, 0.011, 0.1, 0.05, 9.0], "550 to 600": [1.7, 0.003, 0.0, 0.06, 7.6], "600 to 650": [0.3, 0.0, 0.0, 0.05, 0.1]}}, "run_times": ["r²SCAN+rVV10 relaxation, perturbation theory with a field and Allen–Feldman sums in our DFT code, 2 runs (98 to 102 atoms): 911 to 1,121 s each on 16 vCPUs (AMD EPYC).", "r²SCAN+rVV10 relaxation, perturbation theory and Allen–Feldman sums in our DFT code, 4 runs (98 to 102 atoms): 805 to 1,014 s each on 16 vCPUs (AMD EPYC, Intel Xeon)."]}